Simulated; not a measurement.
{"formula": "NiPdO3", "space_group": "Imm2", "property": "Bader charges", "method": {"name": "r²SCAN+U (U = 2.4 eV on Ni), with Bader's analysis of the density", "program": "our DFT code", "known_error": "In our tests on over 100 crystals, our DFT code's and VASP's mean charges of an element differed by 0.01 e in the median, and by about 0.3 e at most, in perchlorates, where our DFT code's match a calculation with all the electrons."}, "notes": ["Sites are numbered by element in the order of the structure's list, and are given only where an element's atoms differ by 0.05 e or more.", "A Bader charge is not an oxidation state: in a salt it's usually smaller, and in an alloy it also counts how the atoms share the space.", "Our own script averages the atoms' charges, and gives any maximum of the density on a bond between two like atoms of a non-metal or metalloid to those atoms.", "Electrons between the atoms, as in an electride, count as an atom's unless the density has a maximum there.", "The remaining notes are on the crystal's structure and ground state.", "r²SCAN+U can choose the wrong magnetic order, or give one to a crystal that really has none."], "caution": "The crystal's structure or ground state is in some doubt; see the notes after the results.", "values": {"mean_charges_e": {"Ni": 1.37, "Pd": 1.48, "O": -0.95}, "charges_of_unlike_sites_e": {"O1": -0.94, "O2": -0.99, "O3": -0.91}, "mean_basin_volumes_Å3": {"Ni": 8.6, "Pd": 11.2, "O": 11.7}}, "structure": {"cell": {"a": 2.988, "b": 3.971, "c": 9.248}, "sites": [["Ni", "2a", 0, 0, 0], ["Pd", "2a", 0, 0, 0.309], ["O", "2b", 0, 0.5, 0.3548], ["O", "2b", 0, 0.5, 0.6619], ["O", "2b", 0, 0.5, 0.9554]], "relaxed_in": "r²SCAN+U (U = 2.4 eV on Ni)", "starting_structure": "a calculated one from the Alexandria database"}, "ground_state": {"method": "r²SCAN+U", "program": "our DFT code", "energy_above_hull_meV_per_atom": 123, "magnetic_order": "antiferromagnetic"}, "notes_on_the_results": {"notes": ["The remaining notes are on the crystal's structure and ground state.", "The crystal lies 123 meV per atom above another structure of this formula, one built by analogy with a form of NiVO₃, in space group R-3.", "The crystal comes out as a metal with its U, which suits insulators: a U favours moments, and an order of charges or orbitals that would open a gap can be missed."]}, "run_times": {"this_property": ["Our DFT code, r²SCAN+U single point with Bader charges (10 atoms, 1,000 k-points, spin-polarised): 45 s on 16 vCPUs (AMD EPYC)."]}}